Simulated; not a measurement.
{"formula": "C6H10N8O8Zn3", "space_group": "P2_1/c", "property": "electric field gradients and quadrupole couplings", "method": {"name": "r²SCAN+rVV10", "program": "dft", "known_error": "In our tests on 74 crystals, 83 quadrupole couplings of various elements lay typically 10% from the measured ones, and within 25% four times in five, though small ones can be far off."}, "notes": ["The gradients are for atoms at rest. Vzz is the tensor's principal value of largest size. A coupling is the size of eQVzz/h, for the isotope's tabulated quadrupole moment Q (Stone, IAEA, INDC(NDS)-0833, 2021). A site's number counts its element's sites in the structure's order.", "Our tests had no ²H, and no ¹⁴N in a molecule. Where water or a CH₃, NH₃ or NH₄ group turns, a measured coupling is an average, and can be far smaller.", "The remaining notes are on the crystal's structure and ground state.", "The gap in r²SCAN+rVV10 is typically 20 to 30% too narrow, by our tests."], "caution": "Some of these results are doubtful; see the notes after them.", "values": {"sites": {"Zn1": {"Vzz_1e21_V_per_m2": -4.09, "asymmetry": 0.78, "isotope": "67Zn", "quadrupole_coupling_size_MHz": 12.1, "highest_NQR_line_MHz": 3.31}, "Zn2": {"Vzz_1e21_V_per_m2": -4.02, "asymmetry": 0.94, "isotope": "67Zn", "quadrupole_coupling_size_MHz": 11.9, "highest_NQR_line_MHz": 3.16}, "C1": {"Vzz_1e21_V_per_m2": 1.82, "asymmetry": 0.99}, "C2": {"Vzz_1e21_V_per_m2": 3.83, "asymmetry": 0.31}, "C3": {"Vzz_1e21_V_per_m2": 1.29, "asymmetry": 0.51}, "O1": {"Vzz_1e21_V_per_m2": -13.7, "asymmetry": 0.82, "isotope": "17O", "quadrupole_coupling_size_MHz": 8.47, "highest_NQR_line_MHz": 2.31}, "O2": {"Vzz_1e21_V_per_m2": -12.3, "asymmetry": 0.62, "isotope": "17O", "quadrupole_coupling_size_MHz": 7.58, "highest_NQR_line_MHz": 2.14}, "O3": {"Vzz_1e21_V_per_m2": -10.4, "asymmetry": 0.76, "isotope": "17O", "quadrupole_coupling_size_MHz": 6.46, "highest_NQR_line_MHz": 1.78}, "O4": {"Vzz_1e21_V_per_m2": 10.2, "asymmetry": 0.99, "isotope": "17O", "quadrupole_coupling_size_MHz": 6.33, "highest_NQR_line_MHz": 1.68}, "N1": {"Vzz_1e21_V_per_m2": -8.71, "asymmetry": 0.56, "Vzz_axis": "at 52° to its shortest bond (to N)", "isotope": "14N", "quadrupole_coupling_size_MHz": 4.31, "highest_NQR_line_MHz": 3.83}, "N2": {"Vzz_1e21_V_per_m2": -6.39, "asymmetry": 0.88, "Vzz_axis": "at 40° to its shortest bond (to C)", "isotope": "14N", "quadrupole_coupling_size_MHz": 3.16, "highest_NQR_line_MHz": 3.07}, "N3": {"Vzz_1e21_V_per_m2": -8.18, "asymmetry": 0.65, "Vzz_axis": "at 51° to its shortest bond (to N)", "isotope": "14N", "quadrupole_coupling_size_MHz": 4.04, "highest_NQR_line_MHz": 3.69}, "N4": {"Vzz_1e21_V_per_m2": 5.87, "asymmetry": 0.9, "Vzz_axis": "at 51° to its shortest bond (to C)", "isotope": "14N", "quadrupole_coupling_size_MHz": 2.9, "highest_NQR_line_MHz": 2.83}, "H1": {"Vzz_1e21_V_per_m2": 3.04, "asymmetry": 0.14, "isotope": "2H", "quadrupole_coupling_size_MHz": 0.21, "highest_NQR_line_MHz": 0.165}, "H2": {"Vzz_1e21_V_per_m2": 4.3, "asymmetry": 0.1, "isotope": "2H", "quadrupole_coupling_size_MHz": 0.297, "highest_NQR_line_MHz": 0.23}, "H3": {"Vzz_1e21_V_per_m2": 3.63, "asymmetry": 0.08, "isotope": "2H", "quadrupole_coupling_size_MHz": 0.251, "highest_NQR_line_MHz": 0.193}, "H4": {"Vzz_1e21_V_per_m2": 2.55, "asymmetry": 0.07, "isotope": "2H", "quadrupole_coupling_size_MHz": 0.176, "highest_NQR_line_MHz": 0.135}, "H5": {"Vzz_1e21_V_per_m2": 2.62, "asymmetry": 0.07, "isotope": "2H", "quadrupole_coupling_size_MHz": 0.181, "highest_NQR_line_MHz": 0.139}}}, "structure": {"cell": {"a": 7.563, "b": 14.565, "c": 6.453, "beta": 98.85}, "sites": [["Zn", "2a", 0, 0, 0], ["Zn", "4e", 0.4562, 0.2105, 0.2006], ["C", "4e", 0.2744, 0.6385, 0.7003], ["C", "4e", 0.3936, 0.0262, 0.174], ["C", "4e", 0.4199, 0.5708, 0.7562], ["O", "4e", 0.0354, 0.5493, 0.1937], ["O", "4e", 0.2545, 0.0535, 0.0614], ["O", "4e", 0.3445, 0.2383, 0.4416], ["O", "4e", 0.4733, 0.5788, 0.2687], ["N", "4e", 0.022, 0.7057, 0.6191], ["N", "4e", 0.1014, 0.623, 0.6342], ["N", "4e", 0.1412, 0.7315, 0.1738], ["N", "4e", 0.3016, 0.7286, 0.7258], ["H", "4e", 0.0804, 0.613, 0.1886], ["H", "4e", 0.1162, 0.5117, 0.1283], ["H", "4e", 0.2206, 0.2593, 0.4124], ["H", "4e", 0.4467, 0.5661, 0.9279], ["H", "4e", 0.4558, 0.0971, 0.7888]], "relaxed_in": "r²SCAN+rVV10", "starting_structure": "a measured one from the Crystallography Open Database"}, "ground_state": {"method": "r²SCAN+rVV10", "program": "dft", "energy_above_hull_meV_per_atom": 172, "magnetic_order": "none"}, "notes_on_the_results": {"notes": ["By Löwdin's projections, N1's p orbital along the axis of Vzz holds 1.46 electrons, and the two across it 1.07 each on average; N2's p orbital along the axis of Vzz holds 1.53 electrons, and the two across it 1.18 each on average; N3's p orbital along the axis of Vzz holds 1.45 electrons, and the two across it 1.08 each on average. These counts move charge from anions to cations, so they compare only between sites with like neighbours, and to about 0.03 electron. In our tests such counts followed large changes of a gradient, but not always those of about 10%.", "Where the asymmetry is near 1, Vzz's sign and axis say little."]}, "run_times": {"this_property": ["r²SCAN+rVV10 single point with electric field gradients (70 atoms, 60 k-points): 37 s on 16 vCPUs (AMD EPYC).", "r²SCAN+rVV10 single point (70 atoms, 60 k-points): 48 s on 16 vCPUs (AMD EPYC).", "Together these used 23 vCPU-minutes."]}}